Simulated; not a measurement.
{"formula": "YCu5Al7", "space_group": "Imm2", "property": "relaxed structure and formation energy", "method": {"name": "r²SCAN", "program": "dft", "known_error": "On alloys and other crystals with few anions or none in our tests, it missed measured formation enthalpies by 0.05 eV per atom and volumes by 1.5% on average. Its competing phases and elements may have used any of our builds. Put on one zero, their energies agreed within 0.13 meV per atom in nine of ten, but about one magnetic run in fifty ended in another state."}, "notes": ["A learned potential took the relaxation's first steps, and DFT finished it. No distortion of lower symmetry was looked for, except any that an order of spins or orbitals brings, so the crystal may be unstable against one.", "The hull is built from a list of measured and predicted phases of these elements, in the same method. Most of those were relaxed by a learned potential and then loosely by DFT, which in a few left the potential's cell as it was.", "In our tests the cohesive energies of 22 transition metals missed by 0.4 eV per atom on average, and a compound carries its elements' errors in proportion.", "The states at the Fermi level are averaged over about 0.1 eV.", "A label such as Cu1 counts that element's sites, in the structure's order.", "The formation energy is relative to hcp Y (ferromagnetic in r²SCAN, unlike the real metal; the moments lower that metal by about 40 meV per Y atom), fcc Cu and fcc Al.", "Our list of phases has no other structure of this formula, so none was compared.", "The relaxed crystal is itself among the listed phases, one from the Materials Project."], "structure": {"cell": {"a": 5.074, "b": 8.678, "c": 8.626}, "sites": [["Y", "2a", 0, 0, 0], ["Cu", "2b", 0, 0.5, 0.2732], ["Cu", "8e", 0.2486, 0.2526, 0.7475], ["Al", "2a", 0, 0, 0.3501], ["Al", "2a", 0, 0, 0.655], ["Al", "2b", 0, 0.5, 0.7265], ["Al", "4d", 0, 0.2899, 0.4924], ["Al", "4d", 0, 0.3481, 0.0074]], "relaxed_in": "r²SCAN", "before_relaxation": {"source": "a calculated one from the Materials Project", "space_group": "Imm2", "cell": {"a": 5.076, "b": 8.67, "c": 8.601}, "sites": [["Y", "2a", 0, 0, 0], ["Cu", "2b", 0, 0.5, 0.2727], ["Cu", "8e", 0.2485, 0.2527, 0.7477], ["Al", "2a", 0, 0, 0.3501], ["Al", "2a", 0, 0, 0.6551], ["Al", "2b", 0, 0.5, 0.7269], ["Al", "4d", 0, 0.2903, 0.4925], ["Al", "4d", 0, 0.348, 0.0076]]}}, "values": {"formation_energy_eV_per_atom": -0.376, "energy_above_hull_meV_per_atom": 0, "cohesive_energy_eV_per_atom": 4.13, "band_gap_eV": 0.0, "states_at_fermi_level_per_eV_per_atom": 0.23, "unenhanced_sommerfeld_coefficient_mJ_per_K2_per_mol_of_atoms": 0.55, "density_g_per_cm3": 5.21, "volume_Å3_per_atom": 14.61, "magnetic_order": "none", "dimensions_of_bonding": 3, "is_polar": true, "nearest_neighbours_Å": {"Cu–Al": 2.5, "Cu–Cu": 2.52, "Al–Al": 2.63, "Y–Al": 2.98}, "neighbours": {"Y": "10 Al at 2.98 to 3.20 Å and 10 Cu (2 at 3.20, 4 at 3.29 and 4 at 3.34 Å)", "Cu1": "4 Cu at 2.55 Å, 6 Al (2 at 2.63, 2 at 2.64 and 2 at 2.73 Å) and 2 Y at 3.20 Å [distorted icosahedron]", "Cu2": "7 Al at 2.50 to 2.70 Å, 3 Cu (1 at 2.52 and 2 at 2.55 Å) and 2 Y at 3.29 and 3.34 Å [icosahedron]", "Al1": "9 Al (5 at 2.63 to 2.80 and 4 at 3.16 Å), 4 Cu at 2.65 Å and 1 Y at 3.02 Å", "Al2": "7 Al (1 at 2.63, 2 at 2.88 and 4 at 3.13 Å), 6 Cu (4 at 2.65 and 2 at 2.73 Å) and 1 Y at 2.98 Å", "Al3": "4 Cu at 2.50 Å, 6 Al (2 at 2.72, 2 at 2.75 and 2 at 2.76 Å) and 2 Y at 3.20 Å [distorted icosahedron]", "Al4": "5 Cu (2 at 2.50, 2 at 2.56 and 1 at 2.63 Å), 5 Al at 2.72 to 2.88 Å and 2 Y at 3.12 Å [distorted icosahedron]", "Al5": "5 Cu (2 at 2.58, 1 at 2.64 and 2 at 2.70 Å), 8 Al at 2.64 to 3.16 Å and 1 Y at 3.02 Å"}, "lowest_mixture_of_other_formulas": [{"formula": "YCu4Al8", "space_group": "I4/mmm", "share_of_atoms": 0.571, "formation_energy_eV_per_atom": -0.339, "structure_is_from": "the Materials Project"}, {"formula": "YCu6Al5", "space_group": "Fddd", "share_of_atoms": 0.396, "formation_energy_eV_per_atom": -0.411, "structure_is_by_analogy": true}, {"formula": "CuAl2", "space_group": "Fm-3m", "share_of_atoms": 0.033, "formation_energy_eV_per_atom": -0.211, "structure_is_from": "the Materials Project"}], "energy_above_that_mixture_meV_per_atom": -13}, "notes_on_the_results": {"notes": ["No lower state came from starting with parallel spins."]}, "run_times": {"relaxation_and_ground_state": ["The learned potential PET-MAD, first guess at the structure, which DFT may not use (13 atoms): 13 s on 4 vCPUs (AMD EPYC).", "r²SCAN single point, 5 runs (13 atoms): from 19 s (45 k-points, spin-polarised) to 46 s (160 k-points, spin-polarised, light settings) on 4 vCPUs, summing to 2.6 min.", "r²SCAN relaxation (13 atoms, 180 k-points, 4 steps): 32 s on 4 vCPUs (Intel Xeon 6975P-C).", "r²SCAN relaxation (13 atoms, 500 k-points, 4 steps): 27 s on 16 vCPUs (AMD EPYC).", "r²SCAN single point with band energies (13 atoms, 256 k-points, bands at 228 k-points): 43 s on 4 vCPUs (Intel Xeon 6975P-C).", "Together these used 23 vCPU-minutes."]}}